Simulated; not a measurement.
{"formula": "TeO2", "space_group": "P4_12_12", "property": "point defect", "of": {"defect": "Sb on Te's site"}, "method": {"name": "r²SCAN supercell at one k-point, searched from several starting structures in PBEsol, corrected for its size, and set against HSE06's band edges, with the energies of the states that are stable or nearly so from a larger supercell of 96 atoms", "program": "VASP 6.6.1, with our DFT code for the band edges and the permittivity, and pydefect 0.10.1 for the correction", "known_error": "Twenty donors' levels were 0.15 eV from measured ones on average, but the seven deeper than 0.1 eV were 0.4 off and the worst 1.4, and localised holes were up to 0.8 eV too deep; formation energies were 0.5 eV off for Schottky and Frenkel pairs, nearly all in halides, and a like calculation of neutral oxygen vacancies was 0.8 eV off; those tests had no larger supercell."}, "notes": ["Charges from +1 to −1 were calculated, in a supercell of 48 atoms whose images lie 9.7 Å apart. There, at one mean-value k-point, away from Γ, VASP relaxed eleven defect structures with PBEsol, and then, with r²SCAN, the best at each charge that the defect held. A relaxation stops, often at its first step in the second functional, once it is predicted to gain under 4 meV more in the first or 8 meV in the second, and that gain is counted. One that runs out of steps may have up to 50 meV left. The size correction (after Kumagai and Oba) uses a static permittivity of 20 to 24 by axis.", "The remaining notes are on the crystal's structure and ground state.", "The gap in r²SCAN is typically 20 to 30% too narrow, by our tests."], "caution": "Some of these results are doubtful; see the notes after them.", "values": {"host_band_gap_eV": 4.16, "stable_charges": [1, 0, -1], "transition_levels": [{"charges": "+1/0", "above_valence_band_eV": null, "below_conduction_band_eV": null}, {"charges": "0/-1", "above_valence_band_eV": 1.24, "below_conduction_band_eV": 2.91, "kind": "hole localised at the defect"}], "formation_energy_with_fermi_level_at_valence_band_top_eV": {"+1": 0.26, "0": 1.38, "-1": 2.62}, "formation_energy_with_fermi_level_in_mid_gap_eV": 0.54, "growth_for_these_energies": {"favours_the_defect": "most", "chemical_potentials_from_elements_at_0_K_eV": {"Sb": -1.33, "Te": 0.0}, "in_equilibrium_with": ["solid SbO₂ from the Materials Project"]}, "unpaired_electrons": {"+1": 0, "0": 1, "-1": 0}}, "structure": {"cell": {"a": 4.845, "c": 7.704}, "sites": [["Te", "4a", 0.0299, 0.0299, 0], ["O", "8b", 0.1389, 0.262, 0.184]], "relaxed_in": "r²SCAN", "starting_structure": "a calculated one from the Materials Project"}, "ground_state": {"method": "r²SCAN", "program": "our DFT code", "energy_above_hull_meV_per_atom": 0, "magnetic_order": "none"}, "notes_on_the_results": {"notes": ["Aligned by the mean electrostatic potential, HSE06's valence-band top lies 0.50 eV below r²SCAN's, and its conduction-band bottom 0.25 eV above r²SCAN's, whose gap is 3.40 eV with the supercell's settings. These values leave out spin–orbit coupling, which narrows the ground state's gap by 0.09 eV. Unless it is said below, a deep level stays put while those edges move, so its depth changes by that edge's shift.", "With r²SCAN, VASP also relaxed the states that are stable or nearly so in a larger supercell, of 96 atoms whose images lie 12.4 Å apart, and corrected them likewise. That changed their energies by −0.02 eV at +1, 0.00 eV at 0, +0.02 eV at 0 with the hole trapped and +0.03 eV at −1. The results include those changes, while the structures, the relaxation that follows a capture and any other state's energy are the first cell's. Counting from the valence-band top, the first cell alone gave (+1/0) unsettled at 1.08 eV; (0/−1) at 1.24 eV.", "The level (+1/0) isn't settled, since if the localised hole comes out too deep, it comes out too near the valence band. The crossing (+1/−1) doesn't depend on that, and lies 1.18 eV above the valence-band top. At the level (0/−1) the hole is localised on a single Sb (one with 4 O neighbours). Its energy is taken from the orbital that it empties, in the distorted cell with that orbital filled, since r²SCAN would spread it out, and moves with the valence-band top from r²SCAN to HSE06.", "At a charge of −1, it has 4 O at 1.98 to 2.20 Å, where Te had 4 O at 1.88 to 2.13 Å. At a charge of +1, it has 5 O at 1.89 to 2.14 Å, where Te had 4 O at 1.88 to 2.13 Å, and lies 0.4 Å off the site. At a charge of 0 the defect has the localised hole. 35% of its orbital is on one Sb, with 26% in all on two O nearby. The Sb's 4 bonds to O, of 1.98 to 2.20 Å, shorten by between 0.06 and 0.11 Å.", "The following capture's numbers are only for information, and aren't settled, since the carrier is loosely trapped, and in GaN such a one's emission came out 0.8 eV too low. At a charge of 0 the defect can capture an electron from the conduction-band bottom, which frees 2.91 eV. The atoms then move, by 2.6 amu^½ Å in mass-weighted distance, and give 0.91 eV to phonons, so the emission peaks at 2.01 eV. Of that relaxation, 0.34 eV is the correction for the cell's size, mostly for the ions' polarisation beyond it. The motion and its forces are only those within the cell. By the forces that set off that motion, the phonons' mean energy is 66 meV, and so the Huang–Rhys factor is 14. That makes the band 0.58 eV wide at half its height in the cold, and 0.62 eV at 300 K. The two states' parabolas cross 1.1 eV up, which is the classical barrier to capture without light. Any error in HSE06's gap passes into these energies.", "Whether the perfect crystal traps a hole as deeply isn't known.", "These numbers aren't settled, and are only for information. Counted from the valence-band top, the runs put the level (+1/0) at 1.12 eV.", "O₂ is taken as no richer than at 1000 K and 1 bar, and all else is at 0 K. With the Fermi level less than 1.54 eV below the conduction-band bottom its energy is below zero, so it would form until it had pushed the Fermi level back.", "In GaN, two holes that spread as far over their neighbours as this one still came out about 0.2 eV too deep in the larger supercell. The charge 0 is stable by only 0.06 eV, which is within this method's error, so it may not be stable at all. Only the nearest neighbours are listed, so longer bonds may be left out. HSE06 often makes so wide a gap too narrow, by a few tenths of an eV or, in the widest, by over 2 eV, so levels may lie further from one edge or both than is given, and one just inside the true gap may be missed. The edges' error also passes into the formation energies of charged states, and of those with a shallow or localised carrier.", "Another form of this crystal is 1 meV per atom lower, so this one may be unstable to a distortion that this supercell can't hold.", "The remaining notes are on the crystal's structure and ground state.", "The crystal's relaxation began in space group P2_12_12_1 with 12 atoms in the primitive cell, and ended within 0.03 Å of the higher symmetry of space group P4_12_12."]}, "run_times": {"this_property": ["Our DFT code, r²SCAN single point, 2 runs (12 atoms): 14 s (75 k-points) and 18 s (216 k-points) on 4 vCPUs (AMD EPYC).", "Our DFT code, HSE06 single point with band energies (12 atoms, 32 k-points, bands at 3 k-points): 34 s on 16 vCPUs (AMD EPYC).", "Our DFT code, r²SCAN single point with band energies (12 atoms, 96 k-points, bands at 4 k-points): 7 s on 4 vCPUs (AMD EPYC).", "Our DFT code, r²SCAN DFPT Γ-point phonons, permittivity and Born charges with their ground state (12 atoms, 75 k-points, further k-points of its own for the field's response): 28 s on 16 vCPUs (AMD EPYC).", "pydefect, finite-size charge corrections, 20 runs: 2 to 3 s each on 4 vCPUs (AMD EPYC), summing to 48 s.", "Its runs, timed or not, include those on the perfect crystal, and any on an element, but not those behind its hull of competing phases."]}}